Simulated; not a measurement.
{"formula": "RbLuO2", "space_group": "R-3m", "property": "point defect", "of": {"defect": "Rb vacancy"}, "method": {"name": "r²SCAN supercell at one k-point, searched from several starting structures in PBEsol, corrected for its size, and set against HSE06's band edges", "program": "VASP 6.6.1, with our DFT code for the band edges and the permittivity, and pydefect 0.10.1 for the correction"}, "notes": ["Charges from +1 to −1 were calculated, in a supercell of 48 atoms whose images lie 9.6 Å apart. There, at one mean-value k-point, away from Γ, VASP relaxed seven defect structures with PBEsol, and then, with r²SCAN, the best at each charge that the defect held. A relaxation stops, often at its first step in the second functional, once it is predicted to gain under 4 meV more in the first or 8 meV in the second, and that gain is counted. One that runs out of steps may have up to 50 meV left. The size correction (after Kumagai and Oba) uses a static permittivity of 9.8 to 16.7 by axis.", "The remaining notes are on the crystal's structure and ground state.", "The gap in r²SCAN is typically 20 to 30% too narrow, by our tests."], "caution": "Some of these results are doubtful; see the notes after them.", "values": {"stable_charges": null, "transition_levels": null, "formation_energy_with_fermi_level_at_valence_band_top_eV": null, "formation_energy_with_fermi_level_in_mid_gap_eV": null}, "structure": {"cell": {"a": 3.4, "c": 19.464}, "sites": [["Rb", "3a", 0, 0, 0], ["Lu", "3b", 0, 0, 0.5], ["O", "6c", 0, 0, 0.2246]], "relaxed_in": "r²SCAN", "starting_structure": "a measured one from the Crystallography Open Database"}, "ground_state": {"method": "r²SCAN", "program": "our DFT code", "energy_above_hull_meV_per_atom": 0, "magnetic_order": "none"}, "notes_on_the_results": {"notes": ["The band edges are HSE06's, by our DFT code, 5.0 eV apart. Aligned by the mean electrostatic potential, HSE06's valence-band top lies 0.94 eV below r²SCAN's, and its conduction-band bottom 0.29 eV above r²SCAN's, whose gap is 3.78 eV with the supercell's settings. Unless it is said below, a deep level stays put while those edges move, so its depth changes by that edge's shift.", "The defect's levels aren't settled, since r²SCAN puts Lu's 4f levels so high that they make much of the valence-band top, and would take a hole that belongs elsewhere.", "What follows is what came out all the same, and none of it is settled. As the Fermi level rises through the gap, the defect's charge goes from 0 to −1. (0/−1) isn't settled: at a charge of 0, the search for a trapped hole found only one that has at most a quarter of its orbital on any one atom, and whose depth this method can't give. Such a carrier can still be a small polaron that one atom shares with its neighbours. By r²SCAN or r²SCAN+rVV10, with the self-interaction taken out, most that we examined had over two thirds of their orbital on seven atoms. It isn't known whether the defect can turn positive.", "At a charge of −1, its 6 nearest O (at first 2.89 Å away) move about 0.05 Å outwards, and its 6 nearest Rb (at first 3.40 Å away) move about 0.15 Å inwards.", "Formation energy, not settled: −0.55 eV with the Fermi level in mid-gap (1.85 eV or less at the valence-band top and −3.06 eV at the conduction-band bottom), under the conditions of growth that favour the defect most, with a chemical potential, counted from the element at 0 K, of −1.59 eV for Rb, in equilibrium with O₂ gas at 1000 K and 1 bar and solid Lu₂O₃ from the Materials Project. Under the conditions that favour it least, it costs 1.59 eV more. Where the energy is below zero, the defect would form until it had moved the Fermi level.", "These further numbers aren't settled. At a charge of 0 the search for a trapped hole found one that is bound by 0.63 eV, but only 25% of it lies on its leading atom. The distortion that traps the hole costs 0.59 eV, so that its light would peak at 3.80 eV.", "Another form of this crystal is 2 meV per atom lower, so this one may be unstable to a distortion that this supercell can't hold."], "on_the_method": {"known_error": "This sort of defect wasn't checked systematically, but donors' levels deeper than 0.1 eV were 0.4 eV from measured ones on average, and anion vacancies' 0.6 eV; formation energies were 0.5 eV off for Schottky and Frenkel pairs, nearly all in halides, and a like calculation of neutral oxygen vacancies was 0.8 eV off."}}, "run_times": {"this_property": ["Our DFT code, r²SCAN single point (4 atoms, 196 k-points): 6 s on 4 vCPUs (Intel Xeon).", "Our DFT code, HSE06 single point with band energies (4 atoms, 100 k-points, bands at 1 k-point): 11 s on 16 vCPUs (Intel Xeon).", "Our DFT code, r²SCAN single point with band energies (4 atoms, 432 k-points, bands at 4 k-points): 5 s on 4 vCPUs (Intel Xeon).", "Our DFT code, r²SCAN DFPT Γ-point phonons, permittivity and Born charges with their ground state (4 atoms, 196 k-points, further k-points of its own for the field's response): 21 s on 4 vCPUs (AMD EPYC).", "pydefect, finite-size charge corrections, 9 runs: 1 to 3 s each on 4 vCPUs, summing to 18 s.", "Its runs, timed or not, include those on the perfect crystal, and any on an element, but not those behind its hull of competing phases."]}}